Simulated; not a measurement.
{"series": "Short-range repulsion between Cr and another atom", "what_changes": "the other atom's element", "about": "These values are gathered from the members' own records, and the series may have further members that aren't given here. A pair of members is compared in the methods that have both. The methods disagree on it if two put it in opposite orders, each by more than any stated margin, and it's otherwise too close to tell if one is within that margin. Signs are counted likewise. A percentage is null where the mean size is within the margin. Agreement between methods doesn't show that they're right.", "quantities": [{"quantity": "the closest approach at 10 eV, in Å", "methods_and_checks": [{"for": ["H", "He", "Li", "Be", "B", "C", "N", "O", "F", "Ne", "Na", "Mg", "Al", "Si", "P", "S", "Cl", "Ar", "K", "Ca", "Sc", "Ti", "V", "Cr", "Mn", "Fe", "Co", "Ni", "Cu", "Zn", "Ga", "Ge", "As", "Se", "Br", "Kr", "Rb", "Sr", "Y", "Zr", "Nb", "Mo", "Ru", "Rh", "Pd", "Ag", "In", "Sn", "Sb", "Te", "I", "Xe", "Cs", "Ba", "La", "Lu", "Hf", "Ta", "W", "Re", "Os", "Ir", "Pt", "Au", "Hg", "Tl", "Pb", "Bi"], "about": "All-electron calculations in PySCF, spin-unrestricted, with scalar relativity (spin-free X2C), Gaussian nuclei, density fitting and no spin–orbit coupling. The basis is Dyall's uncontracted all-electron triple-zeta one, to which we added even-tempered diffuse functions, and d and f functions in its gaps. It has no counterpoise correction. Of the functionals, r²SCAN is the main one, and only ωB97M-V has a term for dispersion. At each distance r²SCAN searched the spins and the numbers of filled σ, π, δ and φ orbitals, in the like double-zeta basis, with real orbitals and the symmetry C2v. It moved one electron at a time, tried the neighbouring distances' configurations and orbitals, and tried opposite spins on the two atoms. The other methods ranked up to twelve of its configurations within 2 eV of its lowest, in that basis. Its own lowest few and each of theirs were then run in the triple-zeta basis, where each method gives its lowest. They all start from r²SCAN's orbitals, so they can miss a state that it puts higher or lacks, as where Hartree–Fock would part the two spins further, or slide into another of the same symmetry. No solution's stability was tested, so one may be a saddle point, and too high. For each free atom, up to eight within 2 eV were run in every method. A d-block atom was also run from every high-spin filling of its s and d orbitals, and of their hybrids. Under about 100 eV, Hartree–Fock then made a like search of its own for the pair, and gives the lower of its two results. MP2 and CCSD(T) weren't run on that search's states. The turning point of a head-on collision with that energy in the centre-of-mass frame, by interpolating each method's energies. MP2 and CCSD(T) freeze the inner shells of heavy pairs. Hartree–Fock has no correlation, so it's also tallied apart. Pairs of noble gases missed our check against 26 curves of 14 pairs, which were fitted to the scattering of fast beams between 1954 and 1974, and mostly come from one review (Leonas, Sov. Phys. Usp. 15, 266 (1973)). At the middles of those curves, from 0.4 to 78 eV, r²SCAN's closest approach is off by a mean 5.4% (the mark was 5%, the signed mean is +3.7% and the worst 13%), CCSD(T)'s by 5.4% and the ZBL formula's by 9.7%. In its changes between pairs, of a mean 0.61 Å, r²SCAN is off by 21% (the mark was a third), with the right sign in 219 of the 222 over 0.1 Å. Other pairs are unchecked."}, {"for": ["Tc"], "about": "All-electron calculations in PySCF, spin-unrestricted, with scalar relativity (spin-free X2C), Gaussian nuclei, density fitting and no spin–orbit coupling. The basis is Dyall's uncontracted all-electron triple-zeta one, to which we added even-tempered diffuse functions, and d and f functions in its gaps. It has no counterpoise correction. Of the functionals, r²SCAN is the main one, and only ωB97M-V has a term for dispersion. At each distance r²SCAN searched the spins and the numbers of filled σ, π, δ and φ orbitals, in the like double-zeta basis, with real orbitals and the symmetry C2v. It moved one electron at a time, tried the neighbouring distances' configurations and orbitals, and tried opposite spins on the two atoms. The other methods ranked up to twelve of its configurations within 2 eV of its lowest, in that basis. Its own lowest few and each of theirs were then run in the triple-zeta basis, where each method gives its lowest. They all start from r²SCAN's orbitals, so they can miss a state that it puts higher or lacks, as where Hartree–Fock would part the two spins further, or slide into another of the same symmetry. No solution's stability was tested, so one may be a saddle point, and too high. For each free atom, up to eight within 2 eV were run in every method. A d-block atom was also run from every high-spin filling of its s and d orbitals, and of their hybrids. Under about 100 eV, Hartree–Fock then made a like search of its own for the pair, and gives the lower of its two results. MP2 and CCSD(T) weren't run on that search's states. Since r²SCAN doesn't keep Tc's d⁵s², every method, with MP2 and CCSD(T), was also run under about 15 eV from the free atoms' Hartree–Fock orbitals, with Tc in that state and any spins opposed, and gives its lowest result. The turning point of a head-on collision with that energy in the centre-of-mass frame, by interpolating each method's energies. MP2 and CCSD(T) freeze the inner shells of heavy pairs. Hartree–Fock has no correlation, so it's also tallied apart. Pairs of noble gases missed our check against 26 curves of 14 pairs, which were fitted to the scattering of fast beams between 1954 and 1974, and mostly come from one review (Leonas, Sov. Phys. Usp. 15, 266 (1973)). At the middles of those curves, from 0.4 to 78 eV, r²SCAN's closest approach is off by a mean 5.4% (the mark was 5%, the signed mean is +3.7% and the worst 13%), CCSD(T)'s by 5.4% and the ZBL formula's by 9.7%. In its changes between pairs, of a mean 0.61 Å, r²SCAN is off by 21% (the mark was a third), with the right sign in 219 of the 222 over 0.1 Å. Other pairs are unchecked."}], "members": [{"member": "H", "r²SCAN": 0.845, "LDA": 0.833, "PBE0": 0.847, "ωB97M-V": 0.845, "Hartree–Fock": 0.885, "MP2": 0.847, "CCSD(T)": 0.847}, {"member": "He", "r²SCAN": 1.057, "LDA": 1.031, "PBE0": 1.053, "ωB97M-V": 1.045, "Hartree–Fock": 1.078, "MP2": 1.058, "CCSD(T)": 1.049}, {"member": "Li", "r²SCAN": 1.155, "LDA": 1.107, "PBE0": 1.155, "ωB97M-V": 1.136, "Hartree–Fock": 1.194, "MP2": 1.16, "CCSD(T)": 1.144}, {"member": "Be", "r²SCAN": 1.17, "LDA": 1.121, "PBE0": 1.176, "ωB97M-V": 1.169, "Hartree–Fock": 1.259, "MP2": 1.184, "CCSD(T)": 1.182}, {"member": "B", "r²SCAN": 1.098, "LDA": 1.067, "PBE0": 1.101, "ωB97M-V": 1.098, "Hartree–Fock": 1.196, "MP2": 1.092, "CCSD(T)": 1.106}, {"member": "C", "r²SCAN": 1.056, "LDA": 1.025, "PBE0": 1.054, "ωB97M-V": 1.05, "Hartree–Fock": 1.137, "MP2": 1.043, "CCSD(T)": 1.058}, {"member": "N", "r²SCAN": 1.054, "LDA": 1.026, "PBE0": 1.052, "ωB97M-V": 1.051, "Hartree–Fock": 1.132, "MP2": 1.048, "CCSD(T)": 1.057}, {"member": "O", "r²SCAN": 1.085, "LDA": 1.055, "PBE0": 1.087, "ωB97M-V": 1.083, "Hartree–Fock": 1.155, "MP2": 1.08, "CCSD(T)": 1.085}, {"member": "F", "r²SCAN": 1.165, "LDA": 1.142, "PBE0": 1.169, "ωB97M-V": 1.168, "Hartree–Fock": 1.211, "MP2": 1.167, "CCSD(T)": 1.171}, {"member": "Ne", "r²SCAN": 1.346, "LDA": 1.32, "PBE0": 1.345, "ωB97M-V": 1.337, "Hartree–Fock": 1.364, "MP2": 1.352, "CCSD(T)": 1.34}, {"member": "Na", "r²SCAN": 1.419, "LDA": 1.393, "PBE0": 1.421, "ωB97M-V": 1.413, "Hartree–Fock": 1.45, "MP2": 1.423, "CCSD(T)": 1.412}, {"member": "Mg", "r²SCAN": 1.487, "LDA": 1.457, "PBE0": 1.492, "ωB97M-V": 1.491, "Hartree–Fock": 1.516, "MP2": 1.487, "CCSD(T)": 1.484}, {"member": "Al", "r²SCAN": 1.436, "LDA": 1.399, "PBE0": 1.446, "ωB97M-V": 1.44, "Hartree–Fock": 1.512, "MP2": 1.436, "CCSD(T)": 1.444}, {"member": "Si", "r²SCAN": 1.388, "LDA": 1.357, "PBE0": 1.397, "ωB97M-V": 1.395, "Hartree–Fock": 1.475, "MP2": 1.412, "CCSD(T)": 1.397}, {"member": "P", "r²SCAN": 1.388, "LDA": 1.349, "PBE0": 1.393, "ωB97M-V": 1.387, "Hartree–Fock": 1.502, "MP2": 1.391, "CCSD(T)": 1.392}, {"member": "S", "r²SCAN": 1.376, "LDA": 1.336, "PBE0": 1.378, "ωB97M-V": 1.371, "Hartree–Fock": 1.469, "MP2": 1.368, "CCSD(T)": 1.374}, {"member": "Cl", "r²SCAN": 1.405, "LDA": 1.374, "PBE0": 1.41, "ωB97M-V": 1.409, "Hartree–Fock": 1.474, "MP2": 1.403, "CCSD(T)": 1.412}, {"member": "Ar", "r²SCAN": 1.535, "LDA": 1.489, "PBE0": 1.536, "ωB97M-V": 1.531, "Hartree–Fock": 1.598, "MP2": 1.543, "CCSD(T)": 1.537}, {"member": "K", "r²SCAN": 1.524, "LDA": 1.477, "PBE0": 1.53, "ωB97M-V": 1.527, "Hartree–Fock": 1.617, "MP2": 1.534, "CCSD(T)": 1.534}, {"member": "Ca", "r²SCAN": 1.446, "LDA": 1.392, "PBE0": 1.464, "ωB97M-V": 1.467, "Hartree–Fock": 1.62, "MP2": 1.441, "CCSD(T)": 1.482}, {"member": "Sc", "r²SCAN": 1.337, "LDA": 1.289, "PBE0": 1.348, "ωB97M-V": 1.353, "Hartree–Fock": 1.529, "MP2": 1.299, "CCSD(T)": 1.356}, {"member": "Ti", "r²SCAN": 1.272, "LDA": 1.221, "PBE0": 1.281, "ωB97M-V": 1.288, "Hartree–Fock": 1.493, "MP2": 1.196, "CCSD(T)": 1.276}, {"member": "V", "r²SCAN": 1.229, "LDA": 1.185, "PBE0": 1.24, "ωB97M-V": 1.241, "Hartree–Fock": 1.464, "MP2": 1.152, "CCSD(T)": 1.227}, {"member": "Cr", "r²SCAN": 1.231, "LDA": 1.183, "PBE0": 1.248, "ωB97M-V": 1.244, "Hartree–Fock": 1.46, "MP2": 1.137, "CCSD(T)": 1.223}, {"member": "Mn", "r²SCAN": 1.253, "LDA": 1.201, "PBE0": 1.278, "ωB97M-V": 1.282, "Hartree–Fock": 1.529, "MP2": 1.14, "CCSD(T)": 1.268}, {"member": "Fe", "r²SCAN": 1.257, "LDA": 1.208, "PBE0": 1.277, "ωB97M-V": 1.281, "Hartree–Fock": 1.517, "MP2": 1.172, "CCSD(T)": 1.271}, {"member": "Co", "r²SCAN": 1.289, "LDA": 1.241, "PBE0": 1.314, "ωB97M-V": 1.318, "Hartree–Fock": 1.547, "MP2": 1.221, "CCSD(T)": 1.299}, {"member": "Ni", "r²SCAN": 1.342, "LDA": 1.299, "PBE0": 1.36, "ωB97M-V": 1.363, "Hartree–Fock": 1.547, "MP2": 1.298, "CCSD(T)": 1.354}, {"member": "Cu", "r²SCAN": 1.417, "LDA": 1.388, "PBE0": 1.438, "ωB97M-V": 1.437, "Hartree–Fock": 1.52, "MP2": 1.436, "CCSD(T)": 1.433}, {"member": "Zn", "r²SCAN": 1.524, "LDA": 1.501, "PBE0": 1.537, "ωB97M-V": 1.538, "Hartree–Fock": 1.579, "MP2": 1.535, "CCSD(T)": 1.535}, {"member": "Ga", "r²SCAN": 1.513, "LDA": 1.479, "PBE0": 1.526, "ωB97M-V": 1.524, "Hartree–Fock": 1.583, "MP2": 1.535, "CCSD(T)": 1.523}, {"member": "Ge", "r²SCAN": 1.483, "LDA": 1.452, "PBE0": 1.495, "ωB97M-V": 1.497, "Hartree–Fock": 1.565, "MP2": 1.506, "CCSD(T)": 1.492}, {"member": "As", "r²SCAN": 1.494, "LDA": 1.455, "PBE0": 1.503, "ωB97M-V": 1.503, "Hartree–Fock": 1.598, "MP2": 1.491, "CCSD(T)": 1.497}, {"member": "Se", "r²SCAN": 1.491, "LDA": 1.453, "PBE0": 1.497, "ωB97M-V": 1.492, "Hartree–Fock": 1.577, "MP2": 1.483, "CCSD(T)": 1.49}, {"member": "Br", "r²SCAN": 1.519, "LDA": 1.491, "PBE0": 1.523, "ωB97M-V": 1.527, "Hartree–Fock": 1.581, "MP2": 1.516, "CCSD(T)": 1.523}, {"member": "Kr", "r²SCAN": 1.643, "LDA": 1.597, "PBE0": 1.642, "ωB97M-V": 1.635, "Hartree–Fock": 1.697, "MP2": 1.645, "CCSD(T)": 1.64}, {"member": "Rb", "r²SCAN": 1.635, "LDA": 1.591, "PBE0": 1.638, "ωB97M-V": 1.635, "Hartree–Fock": 1.718, "MP2": 1.638, "CCSD(T)": 1.637}, {"member": "Sr", "r²SCAN": 1.582, "LDA": 1.529, "PBE0": 1.595, "ωB97M-V": 1.599, "Hartree–Fock": 1.726, "MP2": 1.566, "CCSD(T)": 1.604}, {"member": "Y", "r²SCAN": 1.48, "LDA": 1.431, "PBE0": 1.486, "ωB97M-V": 1.492, "Hartree–Fock": 1.643, "MP2": 1.419, "CCSD(T)": 1.488}, {"member": "Zr", "r²SCAN": 1.408, "LDA": 1.357, "PBE0": 1.413, "ωB97M-V": 1.416, "Hartree–Fock": 1.58, "MP2": 1.327, "CCSD(T)": 1.405}, {"member": "Nb", "r²SCAN": 1.363, "LDA": 1.32, "PBE0": 1.368, "ωB97M-V": 1.368, "Hartree–Fock": 1.547, "MP2": 1.292, "CCSD(T)": 1.353}, {"member": "Mo", "r²SCAN": 1.359, "LDA": 1.312, "PBE0": 1.367, "ωB97M-V": 1.364, "Hartree–Fock": 1.551, "MP2": 1.287, "CCSD(T)": 1.348}, {"member": "Tc", "r²SCAN": 1.36, "LDA": 1.317, "PBE0": 1.367, "ωB97M-V": 1.369, "Hartree–Fock": 1.558, "MP2": 1.286, "CCSD(T)": 1.362}, {"member": "Ru", "r²SCAN": 1.373, "LDA": 1.331, "PBE0": 1.379, "ωB97M-V": 1.378, "Hartree–Fock": 1.545, "MP2": 1.326, "CCSD(T)": 1.371}, {"member": "Rh", "r²SCAN": 1.411, "LDA": 1.368, "PBE0": 1.421, "ωB97M-V": 1.42, "Hartree–Fock": 1.568, "MP2": 1.365, "CCSD(T)": 1.406}, {"member": "Pd", "r²SCAN": 1.492, "LDA": 1.46, "PBE0": 1.507, "ωB97M-V": 1.517, "Hartree–Fock": 1.585, "MP2": 1.482, "CCSD(T)": 1.501}, {"member": "Ag", "r²SCAN": 1.583, "LDA": 1.55, "PBE0": 1.598, "ωB97M-V": 1.599, "Hartree–Fock": 1.666, "MP2": 1.597, "CCSD(T)": 1.592}, {"member": "In", "r²SCAN": 1.669, "LDA": 1.636, "PBE0": 1.679, "ωB97M-V": 1.68, "Hartree–Fock": 1.725, "MP2": 1.677, "CCSD(T)": 1.676}, {"member": "Sn", "r²SCAN": 1.644, "LDA": 1.611, "PBE0": 1.654, "ωB97M-V": 1.656, "Hartree–Fock": 1.715, "MP2": 1.66, "CCSD(T)": 1.65}, {"member": "Sb", "r²SCAN": 1.657, "LDA": 1.615, "PBE0": 1.662, "ωB97M-V": 1.661, "Hartree–Fock": 1.743, "MP2": 1.67, "CCSD(T)": 1.656}, {"member": "Te", "r²SCAN": 1.647, "LDA": 1.609, "PBE0": 1.652, "ωB97M-V": 1.652, "Hartree–Fock": 1.723, "MP2": 1.645, "CCSD(T)": 1.648}, {"member": "I", "r²SCAN": 1.66, "LDA": 1.629, "PBE0": 1.662, "ωB97M-V": 1.665, "Hartree–Fock": 1.718, "MP2": 1.654, "CCSD(T)": 1.66}, {"member": "Xe", "r²SCAN": 1.764, "LDA": 1.714, "PBE0": 1.764, "ωB97M-V": 1.757, "Hartree–Fock": 1.821, "MP2": 1.766, "CCSD(T)": 1.761}, {"member": "Cs", "r²SCAN": 1.73, "LDA": 1.682, "PBE0": 1.735, "ωB97M-V": 1.731, "Hartree–Fock": 1.83, "MP2": 1.734, "CCSD(T)": 1.736}, {"member": "Ba", "r²SCAN": 1.642, "LDA": 1.593, "PBE0": 1.657, "ωB97M-V": 1.659, "Hartree–Fock": 1.813, "MP2": 1.622, "CCSD(T)": 1.675}, {"member": "La", "r²SCAN": 1.528, "LDA": 1.478, "PBE0": 1.54, "ωB97M-V": 1.54, "Hartree–Fock": 1.721, "MP2": 1.48, "CCSD(T)": 1.552}, {"member": "Lu", "r²SCAN": 1.496, "LDA": 1.45, "PBE0": 1.512, "ωB97M-V": 1.518, "Hartree–Fock": 1.665, "MP2": 1.44, "CCSD(T)": 1.506}, {"member": "Hf", "r²SCAN": 1.448, "LDA": 1.402, "PBE0": 1.462, "ωB97M-V": 1.468, "Hartree–Fock": 1.618, "MP2": 1.348, "CCSD(T)": 1.447}, {"member": "Ta", "r²SCAN": 1.406, "LDA": 1.364, "PBE0": 1.418, "ωB97M-V": 1.425, "Hartree–Fock": 1.587, "MP2": 1.328, "CCSD(T)": 1.401}, {"member": "W", "r²SCAN": 1.398, "LDA": 1.352, "PBE0": 1.408, "ωB97M-V": 1.406, "Hartree–Fock": 1.583, "MP2": 1.321, "CCSD(T)": 1.383}, {"member": "Re", "r²SCAN": 1.414, "LDA": 1.37, "PBE0": 1.429, "ωB97M-V": 1.436, "Hartree–Fock": 1.62, "MP2": 1.332, "CCSD(T)": 1.41}, {"member": "Os", "r²SCAN": 1.421, "LDA": 1.379, "PBE0": 1.431, "ωB97M-V": 1.437, "Hartree–Fock": 1.598, "MP2": 1.376, "CCSD(T)": 1.423}, {"member": "Ir", "r²SCAN": 1.441, "LDA": 1.403, "PBE0": 1.45, "ωB97M-V": 1.454, "Hartree–Fock": 1.596, "MP2": 1.401, "CCSD(T)": 1.441}, {"member": "Pt", "r²SCAN": 1.502, "LDA": 1.469, "PBE0": 1.516, "ωB97M-V": 1.522, "Hartree–Fock": 1.623, "MP2": 1.47, "CCSD(T)": 1.505}, {"member": "Au", "r²SCAN": 1.592, "LDA": 1.564, "PBE0": 1.608, "ωB97M-V": 1.614, "Hartree–Fock": 1.681}, {"member": "Hg", "r²SCAN": 1.713, "LDA": 1.686, "PBE0": 1.722, "ωB97M-V": 1.726, "Hartree–Fock": 1.769}, {"member": "Tl", "r²SCAN": 1.718, "LDA": 1.686, "PBE0": 1.727, "ωB97M-V": 1.729, "Hartree–Fock": 1.772, "MP2": 1.722, "CCSD(T)": 1.726}, {"member": "Pb", "r²SCAN": 1.703, "LDA": 1.668, "PBE0": 1.711, "ωB97M-V": 1.714, "Hartree–Fock": 1.772, "MP2": 1.714, "CCSD(T)": 1.707}, {"member": "Bi", "r²SCAN": 1.718, "LDA": 1.673, "PBE0": 1.722, "ωB97M-V": 1.72, "Hartree–Fock": 1.801, "MP2": 1.727, "CCSD(T)": 1.715}], "agreement": {"margin": 0.005, "all methods but Hartree–Fock": {"on_each_member's_sign": {"agree": 69, "disagree": 0}, "on_each_pair's_order": {"agree": 2158, "disagree": 113, "too_close_to_tell": 75}}, "all methods": {"on_each_member's_sign": {"agree": 69, "disagree": 0}, "on_each_pair's_order": {"agree": 1916, "disagree": 327, "too_close_to_tell": 103}}, "LDA against r²SCAN": {"on_each_member's_sign": {"agree": 69, "disagree": 0}, "on_each_pair's_order": {"agree": 2263, "disagree": 6, "too_close_to_tell": 77}, "mean_difference": -0.039, "mean_absolute_difference_as_percent_of_the_mean_size": 2.7, "mean_absolute_difference_in_changes_between_members_as_percent_of_their_mean_size": 4.8}, "PBE0 against r²SCAN": {"on_each_member's_sign": {"agree": 69, "disagree": 0}, "on_each_pair's_order": {"agree": 2276, "disagree": 0, "too_close_to_tell": 70}, "mean_difference": 0.00851, "mean_absolute_difference_as_percent_of_the_mean_size": 0.6, "mean_absolute_difference_in_changes_between_members_as_percent_of_their_mean_size": 3.4}, "ωB97M-V against r²SCAN": {"on_each_member's_sign": {"agree": 69, "disagree": 0}, "on_each_pair's_order": {"agree": 2260, "disagree": 5, "too_close_to_tell": 81}, "mean_difference": 0.00836, "mean_absolute_difference_as_percent_of_the_mean_size": 0.8, "mean_absolute_difference_in_changes_between_members_as_percent_of_their_mean_size": 5.4}, "MP2 against r²SCAN": {"on_each_member's_sign": {"agree": 67, "disagree": 0}, "on_each_pair's_order": {"agree": 2059, "disagree": 79, "too_close_to_tell": 73}, "mean_difference": -0.0221, "mean_absolute_difference_as_percent_of_the_mean_size": 2.1, "mean_absolute_difference_in_changes_between_members_as_percent_of_their_mean_size": 18.9}, "CCSD(T) against r²SCAN": {"on_each_member's_sign": {"agree": 67, "disagree": 0}, "on_each_pair's_order": {"agree": 2131, "disagree": 9, "too_close_to_tell": 71}, "mean_difference": 0.00415, "mean_absolute_difference_as_percent_of_the_mean_size": 0.5, "mean_absolute_difference_in_changes_between_members_as_percent_of_their_mean_size": 4.8}, "Hartree–Fock against r²SCAN": {"on_each_member's_sign": {"agree": 69, "disagree": 0}, "on_each_pair's_order": {"agree": 2017, "disagree": 208, "too_close_to_tell": 121}, "mean_difference": 0.118, "mean_absolute_difference_as_percent_of_the_mean_size": 8.2, "mean_absolute_difference_in_changes_between_members_as_percent_of_their_mean_size": 34.4}}}, {"quantity": "the closest approach at 100 eV, in Å", "methods_and_checks": [{"for": ["H", "He", "Li", "Be", "B", "C", "N", "O", "F", "Ne", "Na", "Mg", "Al", "Si", "P", "S", "Cl", "Ar", "K", "Ca", "Sc", "Ti", "V", "Cr", "Mn", "Fe", "Co", "Ni", "Cu", "Zn", "Ga", "Ge", "As", "Se", "Br", "Kr", "Rb", "Sr", "Y", "Zr", "Nb", "Mo", "Ru", "Rh", "Pd", "Ag", "In", "Sn", "Sb", "Te", "I", "Xe", "Cs", "Ba", "La", "Lu", "Hf", "Ta", "W", "Re", "Os", "Ir", "Pt", "Au", "Hg", "Tl", "Pb", "Bi"], "about": "All-electron calculations in PySCF, spin-unrestricted, with scalar relativity (spin-free X2C), Gaussian nuclei, density fitting and no spin–orbit coupling. The basis is Dyall's uncontracted all-electron triple-zeta one, to which we added even-tempered diffuse functions, and d and f functions in its gaps. It has no counterpoise correction. Of the functionals, r²SCAN is the main one, and only ωB97M-V has a term for dispersion. At each distance r²SCAN searched the spins and the numbers of filled σ, π, δ and φ orbitals, in the like double-zeta basis, with real orbitals and the symmetry C2v. It moved one electron at a time, tried the neighbouring distances' configurations and orbitals, and tried opposite spins on the two atoms. The other methods ranked up to twelve of its configurations within 2 eV of its lowest, in that basis. Its own lowest few and each of theirs were then run in the triple-zeta basis, where each method gives its lowest. They all start from r²SCAN's orbitals, so they can miss a state that it puts higher or lacks, as where Hartree–Fock would part the two spins further, or slide into another of the same symmetry. No solution's stability was tested, so one may be a saddle point, and too high. For each free atom, up to eight within 2 eV were run in every method. A d-block atom was also run from every high-spin filling of its s and d orbitals, and of their hybrids. Under about 100 eV, Hartree–Fock then made a like search of its own for the pair, and gives the lower of its two results. MP2 and CCSD(T) weren't run on that search's states. The turning point of a head-on collision with that energy in the centre-of-mass frame, by interpolating each method's energies. MP2 and CCSD(T) freeze the inner shells of heavy pairs. Hartree–Fock has no correlation, so it's also tallied apart. Pairs of noble gases missed our check against 26 curves of 14 pairs, which were fitted to the scattering of fast beams between 1954 and 1974, and mostly come from one review (Leonas, Sov. Phys. Usp. 15, 266 (1973)). At the middles of those curves, from 0.4 to 78 eV, r²SCAN's closest approach is off by a mean 5.4% (the mark was 5%, the signed mean is +3.7% and the worst 13%), CCSD(T)'s by 5.4% and the ZBL formula's by 9.7%. In its changes between pairs, of a mean 0.61 Å, r²SCAN is off by 21% (the mark was a third), with the right sign in 219 of the 222 over 0.1 Å. Other pairs are unchecked."}, {"for": ["Tc"], "about": "All-electron calculations in PySCF, spin-unrestricted, with scalar relativity (spin-free X2C), Gaussian nuclei, density fitting and no spin–orbit coupling. The basis is Dyall's uncontracted all-electron triple-zeta one, to which we added even-tempered diffuse functions, and d and f functions in its gaps. It has no counterpoise correction. Of the functionals, r²SCAN is the main one, and only ωB97M-V has a term for dispersion. At each distance r²SCAN searched the spins and the numbers of filled σ, π, δ and φ orbitals, in the like double-zeta basis, with real orbitals and the symmetry C2v. It moved one electron at a time, tried the neighbouring distances' configurations and orbitals, and tried opposite spins on the two atoms. The other methods ranked up to twelve of its configurations within 2 eV of its lowest, in that basis. Its own lowest few and each of theirs were then run in the triple-zeta basis, where each method gives its lowest. They all start from r²SCAN's orbitals, so they can miss a state that it puts higher or lacks, as where Hartree–Fock would part the two spins further, or slide into another of the same symmetry. No solution's stability was tested, so one may be a saddle point, and too high. For each free atom, up to eight within 2 eV were run in every method. A d-block atom was also run from every high-spin filling of its s and d orbitals, and of their hybrids. Under about 100 eV, Hartree–Fock then made a like search of its own for the pair, and gives the lower of its two results. MP2 and CCSD(T) weren't run on that search's states. Since r²SCAN doesn't keep Tc's d⁵s², every method, with MP2 and CCSD(T), was also run under about 15 eV from the free atoms' Hartree–Fock orbitals, with Tc in that state and any spins opposed, and gives its lowest result. The turning point of a head-on collision with that energy in the centre-of-mass frame, by interpolating each method's energies. MP2 and CCSD(T) freeze the inner shells of heavy pairs. Hartree–Fock has no correlation, so it's also tallied apart. Pairs of noble gases missed our check against 26 curves of 14 pairs, which were fitted to the scattering of fast beams between 1954 and 1974, and mostly come from one review (Leonas, Sov. Phys. Usp. 15, 266 (1973)). At the middles of those curves, from 0.4 to 78 eV, r²SCAN's closest approach is off by a mean 5.4% (the mark was 5%, the signed mean is +3.7% and the worst 13%), CCSD(T)'s by 5.4% and the ZBL formula's by 9.7%. In its changes between pairs, of a mean 0.61 Å, r²SCAN is off by 21% (the mark was a third), with the right sign in 219 of the 222 over 0.1 Å. Other pairs are unchecked."}], "members": [{"member": "H", "r²SCAN": 0.434, "LDA": 0.434, "PBE0": 0.434, "ωB97M-V": 0.434, "Hartree–Fock": 0.436, "MP2": 0.434, "CCSD(T)": 0.434}, {"member": "He", "r²SCAN": 0.545, "LDA": 0.54, "PBE0": 0.543, "ωB97M-V": 0.543, "Hartree–Fock": 0.548, "MP2": 0.543, "CCSD(T)": 0.543}, {"member": "Li", "r²SCAN": 0.621, "LDA": 0.615, "PBE0": 0.62, "ωB97M-V": 0.62, "Hartree–Fock": 0.629, "MP2": 0.62, "CCSD(T)": 0.621}, {"member": "Be", "r²SCAN": 0.668, "LDA": 0.662, "PBE0": 0.668, "ωB97M-V": 0.668, "Hartree–Fock": 0.677, "MP2": 0.668, "CCSD(T)": 0.669}, {"member": "B", "r²SCAN": 0.688, "LDA": 0.683, "PBE0": 0.688, "ωB97M-V": 0.688, "Hartree–Fock": 0.695, "MP2": 0.688, "CCSD(T)": 0.689}, {"member": "C", "r²SCAN": 0.702, "LDA": 0.697, "PBE0": 0.702, "ωB97M-V": 0.703, "Hartree–Fock": 0.708, "MP2": 0.702, "CCSD(T)": 0.703}, {"member": "N", "r²SCAN": 0.713, "LDA": 0.708, "PBE0": 0.713, "ωB97M-V": 0.713, "Hartree–Fock": 0.72, "MP2": 0.712, "CCSD(T)": 0.714}, {"member": "O", "r²SCAN": 0.724, "LDA": 0.719, "PBE0": 0.724, "ωB97M-V": 0.724, "Hartree–Fock": 0.732, "MP2": 0.723, "CCSD(T)": 0.725}, {"member": "F", "r²SCAN": 0.754, "LDA": 0.747, "PBE0": 0.754, "ωB97M-V": 0.754, "Hartree–Fock": 0.761, "MP2": 0.752, "CCSD(T)": 0.754}, {"member": "Ne", "r²SCAN": 0.815, "LDA": 0.807, "PBE0": 0.814, "ωB97M-V": 0.813, "Hartree–Fock": 0.824, "MP2": 0.814, "CCSD(T)": 0.814}, {"member": "Na", "r²SCAN": 0.865, "LDA": 0.857, "PBE0": 0.864, "ωB97M-V": 0.864, "Hartree–Fock": 0.877, "MP2": 0.866, "CCSD(T)": 0.865}, {"member": "Mg", "r²SCAN": 0.897, "LDA": 0.889, "PBE0": 0.897, "ωB97M-V": 0.897, "Hartree–Fock": 0.905, "MP2": 0.896, "CCSD(T)": 0.897}, {"member": "Al", "r²SCAN": 0.908, "LDA": 0.901, "PBE0": 0.908, "ωB97M-V": 0.908, "Hartree–Fock": 0.917, "MP2": 0.907, "CCSD(T)": 0.908}, {"member": "Si", "r²SCAN": 0.908, "LDA": 0.901, "PBE0": 0.908, "ωB97M-V": 0.908, "Hartree–Fock": 0.918, "MP2": 0.905, "CCSD(T)": 0.908}, {"member": "P", "r²SCAN": 0.908, "LDA": 0.901, "PBE0": 0.908, "ωB97M-V": 0.908, "Hartree–Fock": 0.918, "MP2": 0.905, "CCSD(T)": 0.909}, {"member": "S", "r²SCAN": 0.907, "LDA": 0.899, "PBE0": 0.908, "ωB97M-V": 0.908, "Hartree–Fock": 0.919, "MP2": 0.901, "CCSD(T)": 0.908}, {"member": "Cl", "r²SCAN": 0.913, "LDA": 0.905, "PBE0": 0.913, "ωB97M-V": 0.914, "Hartree–Fock": 0.928, "MP2": 0.908, "CCSD(T)": 0.914}, {"member": "Ar", "r²SCAN": 0.932, "LDA": 0.922, "PBE0": 0.932, "ωB97M-V": 0.933, "Hartree–Fock": 0.949, "MP2": 0.927, "CCSD(T)": 0.933}, {"member": "K", "r²SCAN": 0.931, "LDA": 0.921, "PBE0": 0.932, "ωB97M-V": 0.932, "Hartree–Fock": 0.951, "MP2": 0.928, "CCSD(T)": 0.933}, {"member": "Ca", "r²SCAN": 0.92, "LDA": 0.911, "PBE0": 0.921, "ωB97M-V": 0.922, "Hartree–Fock": 0.94, "MP2": 0.917, "CCSD(T)": 0.924}, {"member": "Sc", "r²SCAN": 0.901, "LDA": 0.893, "PBE0": 0.901, "ωB97M-V": 0.902, "Hartree–Fock": 0.919, "MP2": 0.897, "CCSD(T)": 0.904}, {"member": "Ti", "r²SCAN": 0.881, "LDA": 0.873, "PBE0": 0.881, "ωB97M-V": 0.882, "Hartree–Fock": 0.9, "MP2": 0.876, "CCSD(T)": 0.883}, {"member": "V", "r²SCAN": 0.872, "LDA": 0.864, "PBE0": 0.872, "ωB97M-V": 0.873, "Hartree–Fock": 0.888, "MP2": 0.866, "CCSD(T)": 0.873}, {"member": "Cr", "r²SCAN": 0.871, "LDA": 0.863, "PBE0": 0.871, "ωB97M-V": 0.871, "Hartree–Fock": 0.887, "MP2": 0.864, "CCSD(T)": 0.871}, {"member": "Mn", "r²SCAN": 0.876, "LDA": 0.869, "PBE0": 0.877, "ωB97M-V": 0.878, "Hartree–Fock": 0.896, "MP2": 0.87, "CCSD(T)": 0.878}, {"member": "Fe", "r²SCAN": 0.885, "LDA": 0.878, "PBE0": 0.886, "ωB97M-V": 0.887, "Hartree–Fock": 0.903, "MP2": 0.878, "CCSD(T)": 0.887}, {"member": "Co", "r²SCAN": 0.897, "LDA": 0.89, "PBE0": 0.898, "ωB97M-V": 0.899, "Hartree–Fock": 0.912, "MP2": 0.893, "CCSD(T)": 0.898}, {"member": "Ni", "r²SCAN": 0.914, "LDA": 0.909, "PBE0": 0.915, "ωB97M-V": 0.916, "Hartree–Fock": 0.928, "MP2": 0.912, "CCSD(T)": 0.915}, {"member": "Cu", "r²SCAN": 0.939, "LDA": 0.935, "PBE0": 0.941, "ωB97M-V": 0.941, "Hartree–Fock": 0.949, "MP2": 0.94, "CCSD(T)": 0.941}, {"member": "Zn", "r²SCAN": 0.972, "LDA": 0.966, "PBE0": 0.973, "ωB97M-V": 0.973, "Hartree–Fock": 0.985, "MP2": 0.971, "CCSD(T)": 0.974}, {"member": "Ga", "r²SCAN": 0.989, "LDA": 0.983, "PBE0": 0.991, "ωB97M-V": 0.991, "Hartree–Fock": 1.005, "MP2": 0.986, "CCSD(T)": 0.992}, {"member": "Ge", "r²SCAN": 1.001, "LDA": 0.993, "PBE0": 1.002, "ωB97M-V": 1.002, "Hartree–Fock": 1.018, "MP2": 0.996, "CCSD(T)": 1.002}, {"member": "As", "r²SCAN": 1.012, "LDA": 1.003, "PBE0": 1.013, "ωB97M-V": 1.013, "Hartree–Fock": 1.027, "MP2": 1.007, "CCSD(T)": 1.012}, {"member": "Se", "r²SCAN": 1.02, "LDA": 1.011, "PBE0": 1.021, "ωB97M-V": 1.021, "Hartree–Fock": 1.032, "MP2": 1.015, "CCSD(T)": 1.02}, {"member": "Br", "r²SCAN": 1.032, "LDA": 1.023, "PBE0": 1.032, "ωB97M-V": 1.033, "Hartree–Fock": 1.044, "MP2": 1.028, "CCSD(T)": 1.032}, {"member": "Kr", "r²SCAN": 1.051, "LDA": 1.042, "PBE0": 1.051, "ωB97M-V": 1.051, "Hartree–Fock": 1.064, "MP2": 1.047, "CCSD(T)": 1.051}, {"member": "Rb", "r²SCAN": 1.048, "LDA": 1.04, "PBE0": 1.049, "ωB97M-V": 1.05, "Hartree–Fock": 1.065, "MP2": 1.046, "CCSD(T)": 1.05}, {"member": "Sr", "r²SCAN": 1.039, "LDA": 1.032, "PBE0": 1.04, "ωB97M-V": 1.041, "Hartree–Fock": 1.057, "MP2": 1.036, "CCSD(T)": 1.041}, {"member": "Y", "r²SCAN": 1.02, "LDA": 1.013, "PBE0": 1.021, "ωB97M-V": 1.022, "Hartree–Fock": 1.038, "MP2": 1.015, "CCSD(T)": 1.022}, {"member": "Zr", "r²SCAN": 1.002, "LDA": 0.993, "PBE0": 1.001, "ωB97M-V": 1.002, "Hartree–Fock": 1.019, "MP2": 0.994, "CCSD(T)": 1.002}, {"member": "Nb", "r²SCAN": 0.992, "LDA": 0.985, "PBE0": 0.992, "ωB97M-V": 0.992, "Hartree–Fock": 1.007, "MP2": 0.986, "CCSD(T)": 0.991}, {"member": "Mo", "r²SCAN": 0.99, "LDA": 0.982, "PBE0": 0.989, "ωB97M-V": 0.989, "Hartree–Fock": 1.004, "MP2": 0.983, "CCSD(T)": 0.988}, {"member": "Tc", "r²SCAN": 0.991, "LDA": 0.983, "PBE0": 0.99, "ωB97M-V": 0.991, "Hartree–Fock": 1.005, "MP2": 0.986, "CCSD(T)": 0.991}, {"member": "Ru", "r²SCAN": 0.998, "LDA": 0.991, "PBE0": 0.998, "ωB97M-V": 0.998, "Hartree–Fock": 1.011, "MP2": 0.993, "CCSD(T)": 0.998}, {"member": "Rh", "r²SCAN": 1.01, "LDA": 1.003, "PBE0": 1.009, "ωB97M-V": 1.01, "Hartree–Fock": 1.021, "MP2": 1.006, "CCSD(T)": 1.01}, {"member": "Pd", "r²SCAN": 1.028, "LDA": 1.022, "PBE0": 1.029, "ωB97M-V": 1.03, "Hartree–Fock": 1.037, "MP2": 1.027, "CCSD(T)": 1.029}, {"member": "Ag", "r²SCAN": 1.054, "LDA": 1.047, "PBE0": 1.055, "ωB97M-V": 1.055, "Hartree–Fock": 1.065, "MP2": 1.052, "CCSD(T)": 1.055}, {"member": "In", "r²SCAN": 1.104, "LDA": 1.095, "PBE0": 1.104, "ωB97M-V": 1.104, "Hartree–Fock": 1.117, "MP2": 1.101, "CCSD(T)": 1.104}, {"member": "Sn", "r²SCAN": 1.115, "LDA": 1.105, "PBE0": 1.116, "ωB97M-V": 1.116, "Hartree–Fock": 1.13, "MP2": 1.114, "CCSD(T)": 1.116}, {"member": "Sb", "r²SCAN": 1.124, "LDA": 1.114, "PBE0": 1.124, "ωB97M-V": 1.125, "Hartree–Fock": 1.14, "MP2": 1.124, "CCSD(T)": 1.126}, {"member": "Te", "r²SCAN": 1.126, "LDA": 1.118, "PBE0": 1.127, "ωB97M-V": 1.128, "Hartree–Fock": 1.141, "MP2": 1.123, "CCSD(T)": 1.129}, {"member": "I", "r²SCAN": 1.131, "LDA": 1.122, "PBE0": 1.132, "ωB97M-V": 1.133, "Hartree–Fock": 1.148, "MP2": 1.13, "CCSD(T)": 1.134}, {"member": "Xe", "r²SCAN": 1.14, "LDA": 1.13, "PBE0": 1.141, "ωB97M-V": 1.142, "Hartree–Fock": 1.159, "MP2": 1.139, "CCSD(T)": 1.143}, {"member": "Cs", "r²SCAN": 1.128, "LDA": 1.118, "PBE0": 1.129, "ωB97M-V": 1.129, "Hartree–Fock": 1.15, "MP2": 1.128, "CCSD(T)": 1.132}, {"member": "Ba", "r²SCAN": 1.105, "LDA": 1.095, "PBE0": 1.107, "ωB97M-V": 1.108, "Hartree–Fock": 1.132, "MP2": 1.105, "CCSD(T)": 1.111}, {"member": "La", "r²SCAN": 1.074, "LDA": 1.065, "PBE0": 1.076, "ωB97M-V": 1.077, "Hartree–Fock": 1.104, "MP2": 1.074, "CCSD(T)": 1.082}, {"member": "Lu", "r²SCAN": 1.036, "LDA": 1.03, "PBE0": 1.039, "ωB97M-V": 1.04, "Hartree–Fock": 1.059, "MP2": 1.024, "CCSD(T)": 1.037}, {"member": "Hf", "r²SCAN": 1.034, "LDA": 1.027, "PBE0": 1.035, "ωB97M-V": 1.036, "Hartree–Fock": 1.054, "MP2": 1.022, "CCSD(T)": 1.034}, {"member": "Ta", "r²SCAN": 1.032, "LDA": 1.025, "PBE0": 1.033, "ωB97M-V": 1.034, "Hartree–Fock": 1.049, "MP2": 1.022, "CCSD(T)": 1.031}, {"member": "W", "r²SCAN": 1.034, "LDA": 1.026, "PBE0": 1.035, "ωB97M-V": 1.034, "Hartree–Fock": 1.051}, {"member": "Re", "r²SCAN": 1.04, "LDA": 1.033, "PBE0": 1.04, "ωB97M-V": 1.041, "Hartree–Fock": 1.056}, {"member": "Os", "r²SCAN": 1.047, "LDA": 1.04, "PBE0": 1.048, "ωB97M-V": 1.048, "Hartree–Fock": 1.061, "MP2": 1.039, "CCSD(T)": 1.047}, {"member": "Ir", "r²SCAN": 1.058, "LDA": 1.051, "PBE0": 1.058, "ωB97M-V": 1.059, "Hartree–Fock": 1.071, "MP2": 1.052, "CCSD(T)": 1.058}, {"member": "Pt", "r²SCAN": 1.073, "LDA": 1.067, "PBE0": 1.074, "ωB97M-V": 1.074, "Hartree–Fock": 1.084, "MP2": 1.068, "CCSD(T)": 1.073}, {"member": "Au", "r²SCAN": 1.097, "LDA": 1.091, "PBE0": 1.098, "ωB97M-V": 1.099, "Hartree–Fock": 1.109}, {"member": "Hg", "r²SCAN": 1.128, "LDA": 1.12, "PBE0": 1.128, "ωB97M-V": 1.128, "Hartree–Fock": 1.14}, {"member": "Tl", "r²SCAN": 1.147, "LDA": 1.138, "PBE0": 1.147, "ωB97M-V": 1.147, "Hartree–Fock": 1.159, "MP2": 1.145, "CCSD(T)": 1.149}, {"member": "Pb", "r²SCAN": 1.162, "LDA": 1.152, "PBE0": 1.162, "ωB97M-V": 1.162, "Hartree–Fock": 1.176, "MP2": 1.158, "CCSD(T)": 1.163}, {"member": "Bi", "r²SCAN": 1.173, "LDA": 1.162, "PBE0": 1.173, "ωB97M-V": 1.173, "Hartree–Fock": 1.188, "MP2": 1.171, "CCSD(T)": 1.174}], "agreement": {"margin": 0.005, "all methods but Hartree–Fock": {"on_each_member's_sign": {"agree": 69, "disagree": 0}, "on_each_pair's_order": {"agree": 2260, "disagree": 0, "too_close_to_tell": 86}}, "all methods": {"on_each_member's_sign": {"agree": 69, "disagree": 0}, "on_each_pair's_order": {"agree": 2244, "disagree": 1, "too_close_to_tell": 101}}, "LDA against r²SCAN": {"on_each_member's_sign": {"agree": 69, "disagree": 0}, "on_each_pair's_order": {"agree": 2278, "disagree": 0, "too_close_to_tell": 68}, "mean_difference": -0.00749, "mean_absolute_difference_as_percent_of_the_mean_size": 0.8, "mean_absolute_difference_in_changes_between_members_as_percent_of_their_mean_size": 1.2}, "PBE0 against r²SCAN": {"on_each_member's_sign": {"agree": 69, "disagree": 0}, "on_each_pair's_order": {"agree": 2280, "disagree": 0, "too_close_to_tell": 66}, "mean_difference": 0.00042, "mean_absolute_difference_as_percent_of_the_mean_size": 0.1, "mean_absolute_difference_in_changes_between_members_as_percent_of_their_mean_size": 0.6}, "ωB97M-V against r²SCAN": {"on_each_member's_sign": {"agree": 69, "disagree": 0}, "on_each_pair's_order": {"agree": 2278, "disagree": 0, "too_close_to_tell": 68}, "mean_difference": 0.000841, "mean_absolute_difference_as_percent_of_the_mean_size": 0.1, "mean_absolute_difference_in_changes_between_members_as_percent_of_their_mean_size": 0.7}, "MP2 against r²SCAN": {"on_each_member's_sign": {"agree": 65, "disagree": 0}, "on_each_pair's_order": {"agree": 2017, "disagree": 0, "too_close_to_tell": 63}, "mean_difference": -0.00342, "mean_absolute_difference_as_percent_of_the_mean_size": 0.4, "mean_absolute_difference_in_changes_between_members_as_percent_of_their_mean_size": 2.0}, "CCSD(T) against r²SCAN": {"on_each_member's_sign": {"agree": 65, "disagree": 0}, "on_each_pair's_order": {"agree": 2021, "disagree": 0, "too_close_to_tell": 59}, "mean_difference": 0.00109, "mean_absolute_difference_as_percent_of_the_mean_size": 0.1, "mean_absolute_difference_in_changes_between_members_as_percent_of_their_mean_size": 1.0}, "Hartree–Fock against r²SCAN": {"on_each_member's_sign": {"agree": 69, "disagree": 0}, "on_each_pair's_order": {"agree": 2257, "disagree": 0, "too_close_to_tell": 89}, "mean_difference": 0.0141, "mean_absolute_difference_as_percent_of_the_mean_size": 1.5, "mean_absolute_difference_in_changes_between_members_as_percent_of_their_mean_size": 3.4}}}, {"quantity": "the closest approach at 100 eV less the ZBL formula's, in % of that", "methods_and_checks": [{"for": ["H", "He", "Li", "Be", "B", "C", "N", "O", "F", "Ne", "Na", "Mg", "Al", "Si", "P", "S", "Cl", "Ar", "K", "Ca", "Sc", "Ti", "V", "Cr", "Mn", "Fe", "Co", "Ni", "Cu", "Zn", "Ga", "Ge", "As", "Se", "Br", "Kr", "Rb", "Sr", "Y", "Zr", "Nb", "Mo", "Ru", "Rh", "Pd", "Ag", "In", "Sn", "Sb", "Te", "I", "Xe", "Cs", "Ba", "La", "Lu", "Hf", "Ta", "W", "Re", "Os", "Ir", "Pt", "Au", "Hg", "Tl", "Pb", "Bi"], "about": "All-electron calculations in PySCF, spin-unrestricted, with scalar relativity (spin-free X2C), Gaussian nuclei, density fitting and no spin–orbit coupling. The basis is Dyall's uncontracted all-electron triple-zeta one, to which we added even-tempered diffuse functions, and d and f functions in its gaps. It has no counterpoise correction. Of the functionals, r²SCAN is the main one, and only ωB97M-V has a term for dispersion. At each distance r²SCAN searched the spins and the numbers of filled σ, π, δ and φ orbitals, in the like double-zeta basis, with real orbitals and the symmetry C2v. It moved one electron at a time, tried the neighbouring distances' configurations and orbitals, and tried opposite spins on the two atoms. The other methods ranked up to twelve of its configurations within 2 eV of its lowest, in that basis. Its own lowest few and each of theirs were then run in the triple-zeta basis, where each method gives its lowest. They all start from r²SCAN's orbitals, so they can miss a state that it puts higher or lacks, as where Hartree–Fock would part the two spins further, or slide into another of the same symmetry. No solution's stability was tested, so one may be a saddle point, and too high. For each free atom, up to eight within 2 eV were run in every method. A d-block atom was also run from every high-spin filling of its s and d orbitals, and of their hybrids. Under about 100 eV, Hartree–Fock then made a like search of its own for the pair, and gives the lower of its two results. MP2 and CCSD(T) weren't run on that search's states. The turning point of a head-on collision with that energy in the centre-of-mass frame, by interpolating each method's energies. MP2 and CCSD(T) freeze the inner shells of heavy pairs. Hartree–Fock has no correlation, so it's also tallied apart. Pairs of noble gases missed our check against 26 curves of 14 pairs, which were fitted to the scattering of fast beams between 1954 and 1974, and mostly come from one review (Leonas, Sov. Phys. Usp. 15, 266 (1973)). At the middles of those curves, from 0.4 to 78 eV, r²SCAN's closest approach is off by a mean 5.4% (the mark was 5%, the signed mean is +3.7% and the worst 13%), CCSD(T)'s by 5.4% and the ZBL formula's by 9.7%. In its changes between pairs, of a mean 0.61 Å, r²SCAN is off by 21% (the mark was a third), with the right sign in 219 of the 222 over 0.1 Å. Other pairs are unchecked."}, {"for": ["Tc"], "about": "All-electron calculations in PySCF, spin-unrestricted, with scalar relativity (spin-free X2C), Gaussian nuclei, density fitting and no spin–orbit coupling. The basis is Dyall's uncontracted all-electron triple-zeta one, to which we added even-tempered diffuse functions, and d and f functions in its gaps. It has no counterpoise correction. Of the functionals, r²SCAN is the main one, and only ωB97M-V has a term for dispersion. At each distance r²SCAN searched the spins and the numbers of filled σ, π, δ and φ orbitals, in the like double-zeta basis, with real orbitals and the symmetry C2v. It moved one electron at a time, tried the neighbouring distances' configurations and orbitals, and tried opposite spins on the two atoms. The other methods ranked up to twelve of its configurations within 2 eV of its lowest, in that basis. Its own lowest few and each of theirs were then run in the triple-zeta basis, where each method gives its lowest. They all start from r²SCAN's orbitals, so they can miss a state that it puts higher or lacks, as where Hartree–Fock would part the two spins further, or slide into another of the same symmetry. No solution's stability was tested, so one may be a saddle point, and too high. For each free atom, up to eight within 2 eV were run in every method. A d-block atom was also run from every high-spin filling of its s and d orbitals, and of their hybrids. Under about 100 eV, Hartree–Fock then made a like search of its own for the pair, and gives the lower of its two results. MP2 and CCSD(T) weren't run on that search's states. Since r²SCAN doesn't keep Tc's d⁵s², every method, with MP2 and CCSD(T), was also run under about 15 eV from the free atoms' Hartree–Fock orbitals, with Tc in that state and any spins opposed, and gives its lowest result. The turning point of a head-on collision with that energy in the centre-of-mass frame, by interpolating each method's energies. MP2 and CCSD(T) freeze the inner shells of heavy pairs. Hartree–Fock has no correlation, so it's also tallied apart. Pairs of noble gases missed our check against 26 curves of 14 pairs, which were fitted to the scattering of fast beams between 1954 and 1974, and mostly come from one review (Leonas, Sov. Phys. Usp. 15, 266 (1973)). At the middles of those curves, from 0.4 to 78 eV, r²SCAN's closest approach is off by a mean 5.4% (the mark was 5%, the signed mean is +3.7% and the worst 13%), CCSD(T)'s by 5.4% and the ZBL formula's by 9.7%. In its changes between pairs, of a mean 0.61 Å, r²SCAN is off by 21% (the mark was a third), with the right sign in 219 of the 222 over 0.1 Å. Other pairs are unchecked."}], "members": [{"member": "H", "r²SCAN": -4.0, "LDA": -4.2, "PBE0": -4.1, "ωB97M-V": -4.1, "Hartree–Fock": -3.6, "MP2": -4.1, "CCSD(T)": -4.1}, {"member": "He", "r²SCAN": -4.1, "LDA": -5.0, "PBE0": -4.5, "ωB97M-V": -4.6, "Hartree–Fock": -3.6, "MP2": -4.5, "CCSD(T)": -4.6}, {"member": "Li", "r²SCAN": -3.0, "LDA": -3.9, "PBE0": -3.1, "ωB97M-V": -3.3, "Hartree–Fock": -1.8, "MP2": -3.1, "CCSD(T)": -3.1}, {"member": "Be", "r²SCAN": -3.6, "LDA": -4.4, "PBE0": -3.6, "ωB97M-V": -3.6, "Hartree–Fock": -2.3, "MP2": -3.6, "CCSD(T)": -3.4}, {"member": "B", "r²SCAN": -6.1, "LDA": -6.8, "PBE0": -6.2, "ωB97M-V": -6.1, "Hartree–Fock": -5.2, "MP2": -6.1, "CCSD(T)": -6.0}, {"member": "C", "r²SCAN": -8.4, "LDA": -9.1, "PBE0": -8.4, "ωB97M-V": -8.4, "Hartree–Fock": -7.6, "MP2": -8.4, "CCSD(T)": -8.3}, {"member": "N", "r²SCAN": -10.3, "LDA": -10.9, "PBE0": -10.4, "ωB97M-V": -10.3, "Hartree–Fock": -9.4, "MP2": -10.4, "CCSD(T)": -10.2}, {"member": "O", "r²SCAN": -11.6, "LDA": -12.2, "PBE0": -11.6, "ωB97M-V": -11.6, "Hartree–Fock": -10.7, "MP2": -11.7, "CCSD(T)": -11.5}, {"member": "F", "r²SCAN": -10.3, "LDA": -11.1, "PBE0": -10.4, "ωB97M-V": -10.3, "Hartree–Fock": -9.5, "MP2": -10.6, "CCSD(T)": -10.3}, {"member": "Ne", "r²SCAN": -5.2, "LDA": -6.2, "PBE0": -5.4, "ωB97M-V": -5.4, "Hartree–Fock": -4.2, "MP2": -5.4, "CCSD(T)": -5.4}, {"member": "Na", "r²SCAN": -1.4, "LDA": -2.3, "PBE0": -1.5, "ωB97M-V": -1.5, "Hartree–Fock": 0.0, "MP2": -1.3, "CCSD(T)": -1.3}, {"member": "Mg", "r²SCAN": 0.4, "LDA": -0.5, "PBE0": 0.4, "ωB97M-V": 0.5, "Hartree–Fock": 1.4, "MP2": 0.4, "CCSD(T)": 0.5}, {"member": "Al", "r²SCAN": 0.1, "LDA": -0.6, "PBE0": 0.1, "ωB97M-V": 0.1, "Hartree–Fock": 1.1, "MP2": 0.0, "CCSD(T)": 0.1}, {"member": "Si", "r²SCAN": -1.4, "LDA": -2.1, "PBE0": -1.3, "ωB97M-V": -1.4, "Hartree–Fock": -0.3, "MP2": -1.6, "CCSD(T)": -1.3}, {"member": "P", "r²SCAN": -2.7, "LDA": -3.4, "PBE0": -2.6, "ωB97M-V": -2.6, "Hartree–Fock": -1.6, "MP2": -3.0, "CCSD(T)": -2.5}, {"member": "S", "r²SCAN": -3.9, "LDA": -4.8, "PBE0": -3.8, "ωB97M-V": -3.8, "Hartree–Fock": -2.6, "MP2": -4.5, "CCSD(T)": -3.8}, {"member": "Cl", "r²SCAN": -4.4, "LDA": -5.2, "PBE0": -4.3, "ωB97M-V": -4.3, "Hartree–Fock": -2.7, "MP2": -4.8, "CCSD(T)": -4.2}, {"member": "Ar", "r²SCAN": -3.4, "LDA": -4.4, "PBE0": -3.3, "ωB97M-V": -3.2, "Hartree–Fock": -1.5, "MP2": -3.8, "CCSD(T)": -3.2}, {"member": "K", "r²SCAN": -4.4, "LDA": -5.4, "PBE0": -4.3, "ωB97M-V": -4.3, "Hartree–Fock": -2.3, "MP2": -4.7, "CCSD(T)": -4.1}, {"member": "Ca", "r²SCAN": -6.4, "LDA": -7.3, "PBE0": -6.2, "ωB97M-V": -6.1, "Hartree–Fock": -4.3, "MP2": -6.7, "CCSD(T)": -5.9}, {"member": "Sc", "r²SCAN": -9.1, "LDA": -9.9, "PBE0": -9.0, "ωB97M-V": -8.9, "Hartree–Fock": -7.2, "MP2": -9.4, "CCSD(T)": -8.8}, {"member": "Ti", "r²SCAN": -11.7, "LDA": -12.6, "PBE0": -11.7, "ωB97M-V": -11.6, "Hartree–Fock": -9.8, "MP2": -12.3, "CCSD(T)": -11.6}, {"member": "V", "r²SCAN": -13.3, "LDA": -14.1, "PBE0": -13.3, "ωB97M-V": -13.3, "Hartree–Fock": -11.7, "MP2": -13.9, "CCSD(T)": -13.3}, {"member": "Cr", "r²SCAN": -14.1, "LDA": -14.8, "PBE0": -14.1, "ωB97M-V": -14.1, "Hartree–Fock": -12.5, "MP2": -14.7, "CCSD(T)": -14.1}, {"member": "Mn", "r²SCAN": -14.1, "LDA": -14.8, "PBE0": -14.0, "ωB97M-V": -13.9, "Hartree–Fock": -12.2, "MP2": -14.7, "CCSD(T)": -13.9}, {"member": "Fe", "r²SCAN": -13.8, "LDA": -14.5, "PBE0": -13.7, "ωB97M-V": -13.6, "Hartree–Fock": -12.1, "MP2": -14.4, "CCSD(T)": -13.6}, {"member": "Co", "r²SCAN": -13.2, "LDA": -13.8, "PBE0": -13.1, "ωB97M-V": -13.0, "Hartree–Fock": -11.7, "MP2": -13.5, "CCSD(T)": -13.0}, {"member": "Ni", "r²SCAN": -12.0, "LDA": -12.5, "PBE0": -11.9, "ωB97M-V": -11.9, "Hartree–Fock": -10.7, "MP2": -12.2, "CCSD(T)": -11.9}, {"member": "Cu", "r²SCAN": -10.1, "LDA": -10.5, "PBE0": -9.9, "ωB97M-V": -9.9, "Hartree–Fock": -9.1, "MP2": -10.0, "CCSD(T)": -9.9}, {"member": "Zn", "r²SCAN": -7.4, "LDA": -8.0, "PBE0": -7.3, "ωB97M-V": -7.3, "Hartree–Fock": -6.2, "MP2": -7.5, "CCSD(T)": -7.2}, {"member": "Ga", "r²SCAN": -6.3, "LDA": -6.9, "PBE0": -6.1, "ωB97M-V": -6.1, "Hartree–Fock": -4.8, "MP2": -6.5, "CCSD(T)": -6.1}, {"member": "Ge", "r²SCAN": -5.6, "LDA": -6.4, "PBE0": -5.5, "ωB97M-V": -5.5, "Hartree–Fock": -4.0, "MP2": -6.1, "CCSD(T)": -5.5}, {"member": "As", "r²SCAN": -5.0, "LDA": -5.8, "PBE0": -4.9, "ωB97M-V": -5.0, "Hartree–Fock": -3.6, "MP2": -5.5, "CCSD(T)": -5.0}, {"member": "Se", "r²SCAN": -4.7, "LDA": -5.5, "PBE0": -4.6, "ωB97M-V": -4.6, "Hartree–Fock": -3.6, "MP2": -5.2, "CCSD(T)": -4.7}, {"member": "Br", "r²SCAN": -4.0, "LDA": -4.8, "PBE0": -4.0, "ωB97M-V": -3.9, "Hartree–Fock": -2.9, "MP2": -4.4, "CCSD(T)": -4.0}, {"member": "Kr", "r²SCAN": -2.6, "LDA": -3.5, "PBE0": -2.6, "ωB97M-V": -2.6, "Hartree–Fock": -1.4, "MP2": -3.0, "CCSD(T)": -2.6}, {"member": "Rb", "r²SCAN": -3.3, "LDA": -4.0, "PBE0": -3.2, "ωB97M-V": -3.1, "Hartree–Fock": -1.7, "MP2": -3.5, "CCSD(T)": -3.1}, {"member": "Sr", "r²SCAN": -4.5, "LDA": -5.2, "PBE0": -4.4, "ωB97M-V": -4.3, "Hartree–Fock": -2.8, "MP2": -4.7, "CCSD(T)": -4.3}, {"member": "Y", "r²SCAN": -6.5, "LDA": -7.2, "PBE0": -6.5, "ωB97M-V": -6.4, "Hartree–Fock": -4.9, "MP2": -7.0, "CCSD(T)": -6.4}, {"member": "Zr", "r²SCAN": -8.6, "LDA": -9.3, "PBE0": -8.6, "ωB97M-V": -8.6, "Hartree–Fock": -7.0, "MP2": -9.2, "CCSD(T)": -8.6}, {"member": "Nb", "r²SCAN": -9.8, "LDA": -10.5, "PBE0": -9.8, "ωB97M-V": -9.8, "Hartree–Fock": -8.4, "MP2": -10.4, "CCSD(T)": -9.8}, {"member": "Mo", "r²SCAN": -10.3, "LDA": -11.0, "PBE0": -10.3, "ωB97M-V": -10.4, "Hartree–Fock": -9.0, "MP2": -10.9, "CCSD(T)": -10.4}, {"member": "Tc", "r²SCAN": -10.5, "LDA": -11.2, "PBE0": -10.5, "ωB97M-V": -10.5, "Hartree–Fock": -9.2, "MP2": -11.0, "CCSD(T)": -10.5}, {"member": "Ru", "r²SCAN": -10.1, "LDA": -10.7, "PBE0": -10.1, "ωB97M-V": -10.1, "Hartree–Fock": -8.9, "MP2": -10.6, "CCSD(T)": -10.1}, {"member": "Rh", "r²SCAN": -9.4, "LDA": -10.0, "PBE0": -9.4, "ωB97M-V": -9.3, "Hartree–Fock": -8.3, "MP2": -9.7, "CCSD(T)": -9.3}, {"member": "Pd", "r²SCAN": -8.0, "LDA": -8.5, "PBE0": -7.9, "ωB97M-V": -7.8, "Hartree–Fock": -7.2, "MP2": -8.1, "CCSD(T)": -7.9}, {"member": "Ag", "r²SCAN": -5.9, "LDA": -6.5, "PBE0": -5.9, "ωB97M-V": -5.8, "Hartree–Fock": -4.9, "MP2": -6.2, "CCSD(T)": -5.9}, {"member": "In", "r²SCAN": -2.0, "LDA": -2.8, "PBE0": -2.0, "ωB97M-V": -2.0, "Hartree–Fock": -0.9, "MP2": -2.3, "CCSD(T)": -2.0}, {"member": "Sn", "r²SCAN": -1.3, "LDA": -2.1, "PBE0": -1.2, "ωB97M-V": -1.2, "Hartree–Fock": 0.0, "MP2": -1.4, "CCSD(T)": -1.2}, {"member": "Sb", "r²SCAN": -0.7, "LDA": -1.7, "PBE0": -0.7, "ωB97M-V": -0.7, "Hartree–Fock": 0.6, "MP2": -0.7, "CCSD(T)": -0.6}, {"member": "Te", "r²SCAN": -0.8, "LDA": -1.6, "PBE0": -0.8, "ωB97M-V": -0.7, "Hartree–Fock": 0.5, "MP2": -1.1, "CCSD(T)": -0.6}, {"member": "I", "r²SCAN": -0.6, "LDA": -1.4, "PBE0": -0.5, "ωB97M-V": -0.5, "Hartree–Fock": 0.8, "MP2": -0.8, "CCSD(T)": -0.4}, {"member": "Xe", "r²SCAN": -0.1, "LDA": -1.0, "PBE0": 0.0, "ωB97M-V": 0.1, "Hartree–Fock": 1.5, "MP2": -0.2, "CCSD(T)": 0.1}, {"member": "Cs", "r²SCAN": -1.4, "LDA": -2.2, "PBE0": -1.3, "ωB97M-V": -1.3, "Hartree–Fock": 0.5, "MP2": -1.4, "CCSD(T)": -1.0}, {"member": "Ba", "r²SCAN": -3.7, "LDA": -4.5, "PBE0": -3.5, "ωB97M-V": -3.4, "Hartree–Fock": -1.3, "MP2": -3.6, "CCSD(T)": -3.1}, {"member": "La", "r²SCAN": -6.5, "LDA": -7.3, "PBE0": -6.3, "ωB97M-V": -6.3, "Hartree–Fock": -3.9, "MP2": -6.6, "CCSD(T)": -5.9}, {"member": "Lu", "r²SCAN": -12.2, "LDA": -12.8, "PBE0": -12.0, "ωB97M-V": -11.9, "Hartree–Fock": -10.3, "MP2": -13.2, "CCSD(T)": -12.1}, {"member": "Hf", "r²SCAN": -12.6, "LDA": -13.2, "PBE0": -12.4, "ωB97M-V": -12.4, "Hartree–Fock": -10.9, "MP2": -13.6, "CCSD(T)": -12.6}, {"member": "Ta", "r²SCAN": -12.9, "LDA": -13.4, "PBE0": -12.8, "ωB97M-V": -12.7, "Hartree–Fock": -11.4, "MP2": -13.7, "CCSD(T)": -12.9}, {"member": "W", "r²SCAN": -12.8, "LDA": -13.5, "PBE0": -12.8, "ωB97M-V": -12.8, "Hartree–Fock": -11.4}, {"member": "Re", "r²SCAN": -12.5, "LDA": -13.1, "PBE0": -12.4, "ωB97M-V": -12.4, "Hartree–Fock": -11.1}, {"member": "Os", "r²SCAN": -12.0, "LDA": -12.6, "PBE0": -12.0, "ωB97M-V": -11.9, "Hartree–Fock": -10.8, "MP2": -12.7, "CCSD(T)": -12.0}, {"member": "Ir", "r²SCAN": -11.2, "LDA": -11.8, "PBE0": -11.2, "ωB97M-V": -11.1, "Hartree–Fock": -10.2, "MP2": -11.7, "CCSD(T)": -11.2}, {"member": "Pt", "r²SCAN": -10.1, "LDA": -10.6, "PBE0": -10.1, "ωB97M-V": -10.0, "Hartree–Fock": -9.2, "MP2": -10.5, "CCSD(T)": -10.1}, {"member": "Au", "r²SCAN": -8.2, "LDA": -8.7, "PBE0": -8.1, "ωB97M-V": -8.1, "Hartree–Fock": -7.2}, {"member": "Hg", "r²SCAN": -5.8, "LDA": -6.5, "PBE0": -5.8, "ωB97M-V": -5.8, "Hartree–Fock": -4.8}, {"member": "Tl", "r²SCAN": -4.3, "LDA": -5.1, "PBE0": -4.3, "ωB97M-V": -4.3, "Hartree–Fock": -3.3, "MP2": -4.5, "CCSD(T)": -4.2}, {"member": "Pb", "r²SCAN": -3.2, "LDA": -4.0, "PBE0": -3.2, "ωB97M-V": -3.2, "Hartree–Fock": -2.0, "MP2": -3.5, "CCSD(T)": -3.1}, {"member": "Bi", "r²SCAN": -2.4, "LDA": -3.3, "PBE0": -2.4, "ωB97M-V": -2.4, "Hartree–Fock": -1.1, "MP2": -2.6, "CCSD(T)": -2.3}], "agreement": {"margin": 0.5, "all methods but Hartree–Fock": {"on_each_member's_sign": {"agree": 65, "disagree": 0, "too_close_to_tell": 4}, "on_each_pair's_order": {"agree": 2128, "disagree": 0, "too_close_to_tell": 218}}, "all methods": {"on_each_member's_sign": {"agree": 59, "disagree": 4, "too_close_to_tell": 6}, "on_each_pair's_order": {"agree": 2093, "disagree": 12, "too_close_to_tell": 241}}, "LDA against r²SCAN": {"on_each_member's_sign": {"agree": 66, "disagree": 0, "too_close_to_tell": 3}, "on_each_pair's_order": {"agree": 2161, "disagree": 0, "too_close_to_tell": 185}, "mean_difference": -0.728, "mean_absolute_difference_as_percent_of_the_mean_size": 10.8, "mean_absolute_difference_in_changes_between_members_as_percent_of_their_mean_size": 3.4}, "PBE0 against r²SCAN": {"on_each_member's_sign": {"agree": 65, "disagree": 0, "too_close_to_tell": 4}, "on_each_pair's_order": {"agree": 2165, "disagree": 0, "too_close_to_tell": 181}, "mean_difference": 0.0391, "mean_absolute_difference_as_percent_of_the_mean_size": 1.1, "mean_absolute_difference_in_changes_between_members_as_percent_of_their_mean_size": 2.1}, "ωB97M-V against r²SCAN": {"on_each_member's_sign": {"agree": 65, "disagree": 0, "too_close_to_tell": 4}, "on_each_pair's_order": {"agree": 2161, "disagree": 0, "too_close_to_tell": 185}, "mean_difference": 0.0681, "mean_absolute_difference_as_percent_of_the_mean_size": 1.6, "mean_absolute_difference_in_changes_between_members_as_percent_of_their_mean_size": 2.7}, "MP2 against r²SCAN": {"on_each_member's_sign": {"agree": 62, "disagree": 0, "too_close_to_tell": 3}, "on_each_pair's_order": {"agree": 1910, "disagree": 0, "too_close_to_tell": 170}, "mean_difference": -0.317, "mean_absolute_difference_as_percent_of_the_mean_size": 5.0, "mean_absolute_difference_in_changes_between_members_as_percent_of_their_mean_size": 5.7}, "CCSD(T) against r²SCAN": {"on_each_member's_sign": {"agree": 61, "disagree": 0, "too_close_to_tell": 4}, "on_each_pair's_order": {"agree": 1912, "disagree": 0, "too_close_to_tell": 168}, "mean_difference": 0.103, "mean_absolute_difference_as_percent_of_the_mean_size": 2.0, "mean_absolute_difference_in_changes_between_members_as_percent_of_their_mean_size": 3.4}, "Hartree–Fock against r²SCAN": {"on_each_member's_sign": {"agree": 59, "disagree": 2, "too_close_to_tell": 8}, "on_each_pair's_order": {"agree": 2121, "disagree": 2, "too_close_to_tell": 223}, "mean_difference": 1.35, "mean_absolute_difference_as_percent_of_the_mean_size": 19.9, "mean_absolute_difference_in_changes_between_members_as_percent_of_their_mean_size": 9.3}}}, {"quantity": "the closest approach at 1000 eV, in Å", "methods_and_checks": [{"for": ["H", "He", "Li", "Be", "B", "C", "N", "O", "F", "Ne", "Na", "Mg", "Al", "Si", "P", "S", "Cl", "Ar", "K", "Ca", "Sc", "Ti", "V", "Cr", "Mn", "Fe", "Co", "Ni", "Cu", "Zn", "Ga", "Ge", "As", "Se", "Br", "Kr", "Rb", "Sr", "Y", "Zr", "Nb", "Mo", "Ru", "Rh", "Pd", "Ag", "In", "Sn", "Sb", "Te", "I", "Xe", "Cs", "Ba", "La", "Lu", "Hf", "Ta", "W", "Re", "Os", "Ir", "Pt", "Au", "Hg", "Tl", "Pb", "Bi"], "about": "All-electron calculations in PySCF, spin-unrestricted, with scalar relativity (spin-free X2C), Gaussian nuclei, density fitting and no spin–orbit coupling. The basis is Dyall's uncontracted all-electron triple-zeta one, to which we added even-tempered diffuse functions, and d and f functions in its gaps. It has no counterpoise correction. Of the functionals, r²SCAN is the main one, and only ωB97M-V has a term for dispersion. At each distance r²SCAN searched the spins and the numbers of filled σ, π, δ and φ orbitals, in the like double-zeta basis, with real orbitals and the symmetry C2v. It moved one electron at a time, tried the neighbouring distances' configurations and orbitals, and tried opposite spins on the two atoms. The other methods ranked up to twelve of its configurations within 2 eV of its lowest, in that basis. Its own lowest few and each of theirs were then run in the triple-zeta basis, where each method gives its lowest. They all start from r²SCAN's orbitals, so they can miss a state that it puts higher or lacks, as where Hartree–Fock would part the two spins further, or slide into another of the same symmetry. No solution's stability was tested, so one may be a saddle point, and too high. For each free atom, up to eight within 2 eV were run in every method. A d-block atom was also run from every high-spin filling of its s and d orbitals, and of their hybrids. Under about 100 eV, Hartree–Fock then made a like search of its own for the pair, and gives the lower of its two results. MP2 and CCSD(T) weren't run on that search's states. The turning point of a head-on collision with that energy in the centre-of-mass frame, by interpolating each method's energies. MP2 and CCSD(T) freeze the inner shells of heavy pairs. Hartree–Fock has no correlation, so it's also tallied apart. Pairs of noble gases missed our check against 26 curves of 14 pairs, which were fitted to the scattering of fast beams between 1954 and 1974, and mostly come from one review (Leonas, Sov. Phys. Usp. 15, 266 (1973)). At the middles of those curves, from 0.4 to 78 eV, r²SCAN's closest approach is off by a mean 5.4% (the mark was 5%, the signed mean is +3.7% and the worst 13%), CCSD(T)'s by 5.4% and the ZBL formula's by 9.7%. In its changes between pairs, of a mean 0.61 Å, r²SCAN is off by 21% (the mark was a third), with the right sign in 219 of the 222 over 0.1 Å. Other pairs are unchecked."}, {"for": ["Tc"], "about": "All-electron calculations in PySCF, spin-unrestricted, with scalar relativity (spin-free X2C), Gaussian nuclei, density fitting and no spin–orbit coupling. The basis is Dyall's uncontracted all-electron triple-zeta one, to which we added even-tempered diffuse functions, and d and f functions in its gaps. It has no counterpoise correction. Of the functionals, r²SCAN is the main one, and only ωB97M-V has a term for dispersion. At each distance r²SCAN searched the spins and the numbers of filled σ, π, δ and φ orbitals, in the like double-zeta basis, with real orbitals and the symmetry C2v. It moved one electron at a time, tried the neighbouring distances' configurations and orbitals, and tried opposite spins on the two atoms. The other methods ranked up to twelve of its configurations within 2 eV of its lowest, in that basis. Its own lowest few and each of theirs were then run in the triple-zeta basis, where each method gives its lowest. They all start from r²SCAN's orbitals, so they can miss a state that it puts higher or lacks, as where Hartree–Fock would part the two spins further, or slide into another of the same symmetry. No solution's stability was tested, so one may be a saddle point, and too high. For each free atom, up to eight within 2 eV were run in every method. A d-block atom was also run from every high-spin filling of its s and d orbitals, and of their hybrids. Under about 100 eV, Hartree–Fock then made a like search of its own for the pair, and gives the lower of its two results. MP2 and CCSD(T) weren't run on that search's states. Since r²SCAN doesn't keep Tc's d⁵s², every method, with MP2 and CCSD(T), was also run under about 15 eV from the free atoms' Hartree–Fock orbitals, with Tc in that state and any spins opposed, and gives its lowest result. The turning point of a head-on collision with that energy in the centre-of-mass frame, by interpolating each method's energies. MP2 and CCSD(T) freeze the inner shells of heavy pairs. Hartree–Fock has no correlation, so it's also tallied apart. Pairs of noble gases missed our check against 26 curves of 14 pairs, which were fitted to the scattering of fast beams between 1954 and 1974, and mostly come from one review (Leonas, Sov. Phys. Usp. 15, 266 (1973)). At the middles of those curves, from 0.4 to 78 eV, r²SCAN's closest approach is off by a mean 5.4% (the mark was 5%, the signed mean is +3.7% and the worst 13%), CCSD(T)'s by 5.4% and the ZBL formula's by 9.7%. In its changes between pairs, of a mean 0.61 Å, r²SCAN is off by 21% (the mark was a third), with the right sign in 219 of the 222 over 0.1 Å. Other pairs are unchecked."}], "members": [{"member": "H", "r²SCAN": 0.147, "LDA": 0.147, "PBE0": 0.147, "ωB97M-V": 0.147, "Hartree–Fock": 0.148, "MP2": 0.147, "CCSD(T)": 0.147}, {"member": "He", "r²SCAN": 0.216, "LDA": 0.215, "PBE0": 0.216, "ωB97M-V": 0.216, "Hartree–Fock": 0.216, "MP2": 0.216, "CCSD(T)": 0.216}, {"member": "Li", "r²SCAN": 0.257, "LDA": 0.257, "PBE0": 0.257, "ωB97M-V": 0.257, "Hartree–Fock": 0.258, "MP2": 0.257, "CCSD(T)": 0.257}, {"member": "Be", "r²SCAN": 0.287, "LDA": 0.286, "PBE0": 0.286, "ωB97M-V": 0.287, "Hartree–Fock": 0.287, "MP2": 0.286, "CCSD(T)": 0.287}, {"member": "B", "r²SCAN": 0.31, "LDA": 0.309, "PBE0": 0.31, "ωB97M-V": 0.31, "Hartree–Fock": 0.311, "MP2": 0.31, "CCSD(T)": 0.31}, {"member": "C", "r²SCAN": 0.331, "LDA": 0.33, "PBE0": 0.331, "ωB97M-V": 0.331, "Hartree–Fock": 0.331, "MP2": 0.33, "CCSD(T)": 0.331}, {"member": "N", "r²SCAN": 0.35, "LDA": 0.349, "PBE0": 0.35, "ωB97M-V": 0.35, "Hartree–Fock": 0.351, "MP2": 0.35, "CCSD(T)": 0.35}, {"member": "O", "r²SCAN": 0.369, "LDA": 0.368, "PBE0": 0.369, "ωB97M-V": 0.369, "Hartree–Fock": 0.369, "MP2": 0.369, "CCSD(T)": 0.369}, {"member": "F", "r²SCAN": 0.387, "LDA": 0.386, "PBE0": 0.387, "ωB97M-V": 0.387, "Hartree–Fock": 0.387, "MP2": 0.387, "CCSD(T)": 0.387}, {"member": "Ne", "r²SCAN": 0.402, "LDA": 0.401, "PBE0": 0.402, "ωB97M-V": 0.402, "Hartree–Fock": 0.403, "MP2": 0.402, "CCSD(T)": 0.402}, {"member": "Na", "r²SCAN": 0.412, "LDA": 0.411, "PBE0": 0.412, "ωB97M-V": 0.412, "Hartree–Fock": 0.413, "MP2": 0.412, "CCSD(T)": 0.412}, {"member": "Mg", "r²SCAN": 0.422, "LDA": 0.421, "PBE0": 0.422, "ωB97M-V": 0.422, "Hartree–Fock": 0.423, "MP2": 0.422, "CCSD(T)": 0.422}, {"member": "Al", "r²SCAN": 0.433, "LDA": 0.432, "PBE0": 0.432, "ωB97M-V": 0.433, "Hartree–Fock": 0.433, "MP2": 0.432, "CCSD(T)": 0.432}, {"member": "Si", "r²SCAN": 0.443, "LDA": 0.442, "PBE0": 0.443, "ωB97M-V": 0.443, "Hartree–Fock": 0.444, "MP2": 0.443, "CCSD(T)": 0.443}, {"member": "P", "r²SCAN": 0.454, "LDA": 0.453, "PBE0": 0.454, "ωB97M-V": 0.454, "Hartree–Fock": 0.455, "MP2": 0.454, "CCSD(T)": 0.454}, {"member": "S", "r²SCAN": 0.463, "LDA": 0.462, "PBE0": 0.463, "ωB97M-V": 0.463, "Hartree–Fock": 0.464, "MP2": 0.463, "CCSD(T)": 0.463}, {"member": "Cl", "r²SCAN": 0.471, "LDA": 0.469, "PBE0": 0.471, "ωB97M-V": 0.471, "Hartree–Fock": 0.472, "MP2": 0.471, "CCSD(T)": 0.471}, {"member": "Ar", "r²SCAN": 0.478, "LDA": 0.476, "PBE0": 0.478, "ωB97M-V": 0.478, "Hartree–Fock": 0.479, "MP2": 0.478, "CCSD(T)": 0.478}, {"member": "K", "r²SCAN": 0.484, "LDA": 0.482, "PBE0": 0.483, "ωB97M-V": 0.484, "Hartree–Fock": 0.485, "MP2": 0.484, "CCSD(T)": 0.484}, {"member": "Ca", "r²SCAN": 0.489, "LDA": 0.487, "PBE0": 0.489, "ωB97M-V": 0.489, "Hartree–Fock": 0.49, "MP2": 0.489, "CCSD(T)": 0.489}, {"member": "Sc", "r²SCAN": 0.494, "LDA": 0.493, "PBE0": 0.494, "ωB97M-V": 0.495, "Hartree–Fock": 0.495, "MP2": 0.495, "CCSD(T)": 0.495}, {"member": "Ti", "r²SCAN": 0.5, "LDA": 0.499, "PBE0": 0.5, "ωB97M-V": 0.5, "Hartree–Fock": 0.501, "MP2": 0.5, "CCSD(T)": 0.5}, {"member": "V", "r²SCAN": 0.504, "LDA": 0.503, "PBE0": 0.504, "ωB97M-V": 0.504, "Hartree–Fock": 0.505, "MP2": 0.504, "CCSD(T)": 0.505}, {"member": "Cr", "r²SCAN": 0.507, "LDA": 0.506, "PBE0": 0.507, "ωB97M-V": 0.507, "Hartree–Fock": 0.508, "MP2": 0.507, "CCSD(T)": 0.507}, {"member": "Mn", "r²SCAN": 0.509, "LDA": 0.508, "PBE0": 0.509, "ωB97M-V": 0.509, "Hartree–Fock": 0.51, "MP2": 0.509, "CCSD(T)": 0.509}, {"member": "Fe", "r²SCAN": 0.51, "LDA": 0.509, "PBE0": 0.51, "ωB97M-V": 0.51, "Hartree–Fock": 0.511, "MP2": 0.51, "CCSD(T)": 0.51}, {"member": "Co", "r²SCAN": 0.512, "LDA": 0.511, "PBE0": 0.512, "ωB97M-V": 0.512, "Hartree–Fock": 0.513, "MP2": 0.512, "CCSD(T)": 0.512}, {"member": "Ni", "r²SCAN": 0.516, "LDA": 0.515, "PBE0": 0.516, "ωB97M-V": 0.516, "Hartree–Fock": 0.516, "MP2": 0.516, "CCSD(T)": 0.516}, {"member": "Cu", "r²SCAN": 0.52, "LDA": 0.52, "PBE0": 0.52, "ωB97M-V": 0.52, "Hartree–Fock": 0.52, "MP2": 0.52, "CCSD(T)": 0.52}, {"member": "Zn", "r²SCAN": 0.525, "LDA": 0.525, "PBE0": 0.525, "ωB97M-V": 0.525, "Hartree–Fock": 0.525, "MP2": 0.525, "CCSD(T)": 0.525}, {"member": "Ga", "r²SCAN": 0.53, "LDA": 0.529, "PBE0": 0.53, "ωB97M-V": 0.53, "Hartree–Fock": 0.53, "MP2": 0.53, "CCSD(T)": 0.53}, {"member": "Ge", "r²SCAN": 0.535, "LDA": 0.534, "PBE0": 0.535, "ωB97M-V": 0.535, "Hartree–Fock": 0.535, "MP2": 0.535, "CCSD(T)": 0.535}, {"member": "As", "r²SCAN": 0.541, "LDA": 0.54, "PBE0": 0.54, "ωB97M-V": 0.541, "Hartree–Fock": 0.541, "MP2": 0.54, "CCSD(T)": 0.541}, {"member": "Se", "r²SCAN": 0.547, "LDA": 0.546, "PBE0": 0.547, "ωB97M-V": 0.547, "Hartree–Fock": 0.548, "MP2": 0.547, "CCSD(T)": 0.547}, {"member": "Br", "r²SCAN": 0.555, "LDA": 0.554, "PBE0": 0.555, "ωB97M-V": 0.555, "Hartree–Fock": 0.556, "MP2": 0.555, "CCSD(T)": 0.555}, {"member": "Kr", "r²SCAN": 0.564, "LDA": 0.562, "PBE0": 0.564, "ωB97M-V": 0.564, "Hartree–Fock": 0.565, "MP2": 0.564, "CCSD(T)": 0.564}, {"member": "Rb", "r²SCAN": 0.57, "LDA": 0.569, "PBE0": 0.57, "ωB97M-V": 0.57, "Hartree–Fock": 0.572, "MP2": 0.57, "CCSD(T)": 0.57}, {"member": "Sr", "r²SCAN": 0.574, "LDA": 0.573, "PBE0": 0.574, "ωB97M-V": 0.575, "Hartree–Fock": 0.576, "MP2": 0.574, "CCSD(T)": 0.575}, {"member": "Y", "r²SCAN": 0.578, "LDA": 0.577, "PBE0": 0.578, "ωB97M-V": 0.578, "Hartree–Fock": 0.579, "MP2": 0.578, "CCSD(T)": 0.578}, {"member": "Zr", "r²SCAN": 0.582, "LDA": 0.58, "PBE0": 0.581, "ωB97M-V": 0.581, "Hartree–Fock": 0.583, "MP2": 0.581, "CCSD(T)": 0.582}, {"member": "Nb", "r²SCAN": 0.585, "LDA": 0.584, "PBE0": 0.585, "ωB97M-V": 0.585, "Hartree–Fock": 0.586, "MP2": 0.585, "CCSD(T)": 0.585}, {"member": "Mo", "r²SCAN": 0.589, "LDA": 0.588, "PBE0": 0.589, "ωB97M-V": 0.589, "Hartree–Fock": 0.59, "MP2": 0.589, "CCSD(T)": 0.589}, {"member": "Tc", "r²SCAN": 0.592, "LDA": 0.591, "PBE0": 0.592, "ωB97M-V": 0.592, "Hartree–Fock": 0.594, "MP2": 0.593, "CCSD(T)": 0.593}, {"member": "Ru", "r²SCAN": 0.595, "LDA": 0.594, "PBE0": 0.595, "ωB97M-V": 0.595, "Hartree–Fock": 0.596, "MP2": 0.595, "CCSD(T)": 0.595}, {"member": "Rh", "r²SCAN": 0.597, "LDA": 0.596, "PBE0": 0.597, "ωB97M-V": 0.597, "Hartree–Fock": 0.598, "MP2": 0.598, "CCSD(T)": 0.598}, {"member": "Pd", "r²SCAN": 0.6, "LDA": 0.599, "PBE0": 0.6, "ωB97M-V": 0.6, "Hartree–Fock": 0.601, "MP2": 0.6, "CCSD(T)": 0.6}, {"member": "Ag", "r²SCAN": 0.603, "LDA": 0.602, "PBE0": 0.603, "ωB97M-V": 0.603, "Hartree–Fock": 0.604, "MP2": 0.603, "CCSD(T)": 0.603}, {"member": "In", "r²SCAN": 0.608, "LDA": 0.606, "PBE0": 0.608, "ωB97M-V": 0.608, "Hartree–Fock": 0.609, "MP2": 0.608, "CCSD(T)": 0.608}, {"member": "Sn", "r²SCAN": 0.61, "LDA": 0.609, "PBE0": 0.61, "ωB97M-V": 0.61, "Hartree–Fock": 0.611, "MP2": 0.61, "CCSD(T)": 0.61}, {"member": "Sb", "r²SCAN": 0.612, "LDA": 0.611, "PBE0": 0.612, "ωB97M-V": 0.613, "Hartree–Fock": 0.614}, {"member": "Te", "r²SCAN": 0.615, "LDA": 0.613, "PBE0": 0.614, "ωB97M-V": 0.615, "Hartree–Fock": 0.616}, {"member": "I", "r²SCAN": 0.617, "LDA": 0.615, "PBE0": 0.616, "ωB97M-V": 0.617, "Hartree–Fock": 0.618, "MP2": 0.617, "CCSD(T)": 0.617}, {"member": "Xe", "r²SCAN": 0.619, "LDA": 0.617, "PBE0": 0.618, "ωB97M-V": 0.619, "Hartree–Fock": 0.621, "MP2": 0.619, "CCSD(T)": 0.619}, {"member": "Cs", "r²SCAN": 0.618, "LDA": 0.617, "PBE0": 0.618, "ωB97M-V": 0.618, "Hartree–Fock": 0.62, "MP2": 0.619, "CCSD(T)": 0.619}, {"member": "Ba", "r²SCAN": 0.617, "LDA": 0.615, "PBE0": 0.617, "ωB97M-V": 0.617, "Hartree–Fock": 0.619, "MP2": 0.617, "CCSD(T)": 0.618}, {"member": "La", "r²SCAN": 0.615, "LDA": 0.614, "PBE0": 0.615, "ωB97M-V": 0.615, "Hartree–Fock": 0.617, "MP2": 0.616, "CCSD(T)": 0.616}, {"member": "Lu", "r²SCAN": 0.62, "LDA": 0.619, "PBE0": 0.62, "ωB97M-V": 0.62, "Hartree–Fock": 0.621, "MP2": 0.619, "CCSD(T)": 0.62}, {"member": "Hf", "r²SCAN": 0.623, "LDA": 0.622, "PBE0": 0.623, "ωB97M-V": 0.623, "Hartree–Fock": 0.624, "MP2": 0.622, "CCSD(T)": 0.623}, {"member": "Ta", "r²SCAN": 0.626, "LDA": 0.625, "PBE0": 0.626, "ωB97M-V": 0.627, "Hartree–Fock": 0.627, "MP2": 0.625, "CCSD(T)": 0.626}, {"member": "W", "r²SCAN": 0.63, "LDA": 0.629, "PBE0": 0.63, "ωB97M-V": 0.63, "Hartree–Fock": 0.631}, {"member": "Re", "r²SCAN": 0.633, "LDA": 0.632, "PBE0": 0.633, "ωB97M-V": 0.633, "Hartree–Fock": 0.634}, {"member": "Os", "r²SCAN": 0.636, "LDA": 0.635, "PBE0": 0.636, "ωB97M-V": 0.637, "Hartree–Fock": 0.638, "MP2": 0.636, "CCSD(T)": 0.636}, {"member": "Ir", "r²SCAN": 0.64, "LDA": 0.639, "PBE0": 0.64, "ωB97M-V": 0.64, "Hartree–Fock": 0.641, "MP2": 0.639, "CCSD(T)": 0.64}, {"member": "Pt", "r²SCAN": 0.643, "LDA": 0.642, "PBE0": 0.643, "ωB97M-V": 0.643, "Hartree–Fock": 0.644, "MP2": 0.643, "CCSD(T)": 0.643}, {"member": "Au", "r²SCAN": 0.647, "LDA": 0.646, "PBE0": 0.647, "ωB97M-V": 0.647, "Hartree–Fock": 0.648}, {"member": "Hg", "r²SCAN": 0.651, "LDA": 0.65, "PBE0": 0.651, "ωB97M-V": 0.651, "Hartree–Fock": 0.652}, {"member": "Tl", "r²SCAN": 0.654, "LDA": 0.652, "PBE0": 0.654, "ωB97M-V": 0.654, "Hartree–Fock": 0.655}, {"member": "Pb", "r²SCAN": 0.657, "LDA": 0.655, "PBE0": 0.656, "ωB97M-V": 0.657, "Hartree–Fock": 0.658, "MP2": 0.657, "CCSD(T)": 0.657}, {"member": "Bi", "r²SCAN": 0.66, "LDA": 0.658, "PBE0": 0.659, "ωB97M-V": 0.66, "Hartree–Fock": 0.661, "MP2": 0.66, "CCSD(T)": 0.66}], "agreement": {"margin": 0.005, "all methods but Hartree–Fock": {"on_each_member's_sign": {"agree": 69, "disagree": 0}, "on_each_pair's_order": {"agree": 2263, "disagree": 0, "too_close_to_tell": 83}}, "all methods": {"on_each_member's_sign": {"agree": 69, "disagree": 0}, "on_each_pair's_order": {"agree": 2262, "disagree": 0, "too_close_to_tell": 84}}, "LDA against r²SCAN": {"on_each_member's_sign": {"agree": 69, "disagree": 0}, "on_each_pair's_order": {"agree": 2272, "disagree": 0, "too_close_to_tell": 74}, "mean_difference": -0.00114, "mean_absolute_difference_as_percent_of_the_mean_size": 0.2, "mean_absolute_difference_in_changes_between_members_as_percent_of_their_mean_size": 0.4}, "PBE0 against r²SCAN": {"on_each_member's_sign": {"agree": 69, "disagree": 0}, "on_each_pair's_order": {"agree": 2269, "disagree": 0, "too_close_to_tell": 77}, "mean_difference": -0.000145, "mean_absolute_difference_as_percent_of_the_mean_size": 0.0, "mean_absolute_difference_in_changes_between_members_as_percent_of_their_mean_size": 0.2}, "ωB97M-V against r²SCAN": {"on_each_member's_sign": {"agree": 69, "disagree": 0}, "on_each_pair's_order": {"agree": 2271, "disagree": 0, "too_close_to_tell": 75}, "mean_difference": 5.8e-05, "mean_absolute_difference_as_percent_of_the_mean_size": 0.0, "mean_absolute_difference_in_changes_between_members_as_percent_of_their_mean_size": 0.1}, "MP2 against r²SCAN": {"on_each_member's_sign": {"agree": 62, "disagree": 0}, "on_each_pair's_order": {"agree": 1833, "disagree": 0, "too_close_to_tell": 58}, "mean_difference": -6.45e-05, "mean_absolute_difference_as_percent_of_the_mean_size": 0.0, "mean_absolute_difference_in_changes_between_members_as_percent_of_their_mean_size": 0.3}, "CCSD(T) against r²SCAN": {"on_each_member's_sign": {"agree": 62, "disagree": 0}, "on_each_pair's_order": {"agree": 1834, "disagree": 0, "too_close_to_tell": 57}, "mean_difference": 0.000113, "mean_absolute_difference_as_percent_of_the_mean_size": 0.0, "mean_absolute_difference_in_changes_between_members_as_percent_of_their_mean_size": 0.2}, "Hartree–Fock against r²SCAN": {"on_each_member's_sign": {"agree": 69, "disagree": 0}, "on_each_pair's_order": {"agree": 2271, "disagree": 0, "too_close_to_tell": 75}, "mean_difference": 0.000957, "mean_absolute_difference_as_percent_of_the_mean_size": 0.2, "mean_absolute_difference_in_changes_between_members_as_percent_of_their_mean_size": 0.4}}}]}